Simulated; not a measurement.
{"formula": "Ca3PdGa3Sn2", "space_group": "P-62m", "property": "Bader charges", "method": {"name": "r²SCAN, with Bader's analysis of the density", "program": "our DFT code", "known_error": "In our tests on over 100 crystals, our DFT code's and VASP's mean charges of an element differed by 0.01 e in the median, and by about 0.3 e at most, in perchlorates, where our DFT code's match a calculation with all the electrons."}, "notes": ["A Bader charge is not an oxidation state: in a salt it's usually smaller, and in an alloy it also counts how the atoms share the space.", "Our own script averages the atoms' charges, and gives any maximum of the density on a bond between two like atoms of a non-metal or metalloid to those atoms.", "Electrons between the atoms, as in an electride, count as an atom's unless the density has a maximum there.", "The values leave out spin–orbit coupling."], "values": {"mean_charges_e": {"Ca": 1.35, "Pd": -1.05, "Ga": -0.19, "Sn": -1.22}, "mean_basin_volumes_Å3": {"Ca": 14.2, "Pd": 25.2, "Ga": 21.8, "Sn": 35.4}}, "structure": {"cell": {"a": 7.212, "c": 4.529}, "sites": [["Ca", "3f", 0.4054, 0, 0], ["Pd", "1a", 0, 0, 0], ["Ga", "3g", 0.778, 0, 0.5], ["Sn", "2d", "1/3", "2/3", 0.5]], "relaxed_in": "r²SCAN", "starting_structure": "a calculated one from the Alexandria database"}, "ground_state": {"method": "r²SCAN", "program": "our DFT code", "energy_above_hull_meV_per_atom": 70, "magnetic_order": "none"}, "run_times": {"this_property": ["Our DFT code, r²SCAN single point with Bader charges (9 atoms, 539 k-points): 28 s on 4 vCPUs (AMD EPYC)."]}}